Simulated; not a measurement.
{"formula": "RbNaNpCl6", "space_group": "P-31c", "property": "Mössbauer parameters", "of": {"nucleus": "237Np"}, "method": {"name": "r²SCAN", "program": "dft", "known_error": "In our tests its isomer shifts missed 6 measured ones by 6 mm/s on average, of a range of 92."}, "notes": ["The parameters are for atoms at rest. They are calculated with harder PAW data than usual. Velocities are for the γ ray of 59.54 keV. They are calculated without the U, on the structure and in the magnetic order that r²SCAN+U gave. The coupling is eQVzz, for the ground level's tabulated quadrupole moment Q of +3886 mb (Stone, IAEA, INDC(NDS)-0833, 2021).", "The isomer shift is against NpAl₂, from the density at the nucleus by a straight line that is fitted to the measured shifts of 6 sites. So few sites, of which only one is in a metal, make the known error itself unsure. The one of Np(VI) was missed by 16 mm/s when it was left out of the fit. We haven't compared this nucleus's calculated couplings with measured ones.", "Spin–orbit coupling is left out, which can move the gradients at and beside Np. In our tests it moved some heavy elements' by next to nothing, and Bi's in Bi₂Se₃ by over half.", "The gradients are those of the magnetic state, whose order, uneven filling of the orbitals or slight distortion can give a site a gradient or an asymmetry that the structure's symmetry forbids.", "The remaining notes are on the crystal's structure and ground state.", "The ground state's moments on neptunium are the spins alone, without the orbital moments that spin–orbit coupling brings. The real moments on neptunium, and their order, may be quite different, or they may vanish.", "With spin–orbit coupling a gap in r²SCAN+U is usually too narrow, so it needn't be nearer the real one than the gap without.", "r²SCAN+U can choose the wrong magnetic order, or give one to a crystal that really has none."], "caution": "The crystal's structure or ground state is in some doubt; see the notes after the results.", "values": {"sites": {"Np": {"isomer_shift_mm_per_s": -5, "quadrupole_coupling_mm_per_s": null}}}, "structure": {"cell": {"a": 7.097, "c": 14.134}, "sites": [["Rb", "2b", 0, 0, 0], ["Na", "2c", "1/3", "2/3", 0.25], ["Np", "2d", "2/3", "1/3", 0.25], ["Cl", "12i", 0.0195, 0.3764, 0.6437]], "relaxed_in": "r²SCAN+U (U = 1 eV on Np)", "starting_structure": "a calculated one from the Alexandria database"}, "ground_state": {"method": "r²SCAN+U", "program": "dft", "energy_above_hull_meV_per_atom": 4, "magnetic_order": "ferromagnetic", "kind_of_order_is_decided_in_this_method": false}, "notes_on_the_results": {"notes": ["At Np the calculation gives a quadrupole coupling eQVzz of +1.36 mm/s, from Vzz = +0.69 along c and η = 0, with Vzz in 10²¹ V/m².", "No quadrupole coupling is given as a value, since the f shell may be partly filled, and this calculation can't be relied on for which of its orbitals are filled.", "No hyperfine field is given, since at Np it usually comes mostly from the 5f electrons' orbital moment, which needs spin–orbit coupling.", "The remaining notes are on the crystal's structure and ground state.", "The magnetic order is undecided, since the lowest states are too close to rank with confidence. The spins lie 7.1 Å or more apart and hardly couple, so they would be paramagnetic at all but the lowest temperatures.", "The electrons with a U may settle in several states, and this is the lowest that a search found in this cell."]}, "run_times": {"this_property": ["r²SCAN single point (18 atoms, 32 k-points, spin-polarised): 77 s on 4 vCPUs (Intel Xeon).", "r²SCAN single point (18 atoms, 75 k-points, spin-polarised): 15 s on 16 vCPUs (AMD EPYC).", "r²SCAN single point with electric field gradients (18 atoms, 75 k-points, spin-polarised, 800 eV cutoff): 83 s on 16 vCPUs (Intel Xeon).", "Together these used 31 vCPU-minutes."]}}